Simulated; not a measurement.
{"formula": "MnFeAl2", "space_group": "Pmm2", "property": "orbital make-up of the electronic states", "method": {"name": "r²SCAN, with Löwdin's projections of the states", "program": "our DFT code", "known_error": "In our tests on 61 crystals, our DFT code and VASP agreed within 0.05 eV on a centre and 1 point on a share nine times in ten, but another choice of orbitals often changes a share by 10 to 60% of itself, and typically moves a centre by 0.1 eV, or by 0.3 for an early metal's d and 0.7 for a metal's p."}, "notes": ["Our DFT code projects the states on free atoms' orbitals, made orthogonal by Löwdin's method, and our own script averages over energy, so counts and shares are approximate.", "A shell's centre is the mean energy of the middle 80% of its filled states, over all its element's atoms, and its marks are the means around their 10% and 90% points. Its count includes its share of the bonds, so a formally empty shell has one too.", "Energies are from the Fermi level, and states are counted down to −12 eV, or −17 for Al 3p. A shell may have gaps between its marks, so its centre is a mean and needn't be a level. Weight in a distant band can pull a mark far out, and the centre too.", "Densities of states are of both spins, and are converged to about 5%, except beside narrow peaks and in dips. Those at the Fermi level are averaged over about 0.1 eV, so beside a steep edge they take in its tail.", "The rest of the states lies in shells that aren't named, such as most elements' outer s, or in no orbital, as between the atoms. Most metals' empty p shells aren't projected on, so their neighbours' counts and shares take in part of that weight.", "The remaining notes are on the crystal's structure and ground state.", "r²SCAN puts the magnetic metals Cr, Fe and Co too low in energy beside many of their compounds, so one that has been made can seem unstable, most of all where that element is among its competing phases.", "r²SCAN can give a metal moments that are too large, or that the real one lacks, and can choose the wrong order."], "caution": "The crystal's structure or ground state is in some doubt; see the notes after the results.", "structure": {"cell": {"a": 2.724, "b": 4.297, "c": 4.558}, "sites": [["Mn", "1a", 0, 0, 0], ["Fe", "1b", 0, 0.5, 0.3388], ["Al", "1c", 0.5, 0, 0.4896], ["Al", "1d", 0.5, 0.5, 0.8537]], "relaxed_in": "r²SCAN", "starting_structure": "a calculated one from the Alexandria database"}, "values": {"filled_shells": {"Mn 3d": {"electrons_per_atom": 5.8, "centre_eV": -2.5, "lower_mark_eV": -4.5, "upper_mark_eV": -0.8}, "Fe 3d": {"electrons_per_atom": 6.8, "centre_eV": -2.62, "lower_mark_eV": -4.5, "upper_mark_eV": -0.8}, "Al 3p": {"electrons_per_atom": 2.5, "centre_eV": -4.04, "lower_mark_eV": -7.9, "upper_mark_eV": -1.1}}, "states_at_the_fermi_level_per_eV_per_atom": 0.45, "mean_states_per_eV_per_atom_in_ranges_from_the_fermi_level": {"−1.5 to 0 eV": 0.59, "−0.3 to 0 eV": 0.55, "0 to 0.3 eV": 0.42, "0 to 1.5 eV": 0.65}, "shares_at_the_fermi_level_percent": {"Mn 3d": 35, "Fe 3d": 34, "Al 3p": 22, "the rest": 9}, "states_at_the_fermi_level_per_eV_per_atom_of_its_element": {"Mn 3d": 0.63, "Fe 3d": 0.6, "Al 3p": 0.2}}, "ground_state": {"method": "r²SCAN", "program": "our DFT code", "energy_above_hull_meV_per_atom": 33, "magnetic_order": "antiferromagnetic"}, "notes_on_the_results": {"notes": ["Within 1.5 eV of the Fermi level the density of states, per eV and atom and averaged over about 0.1 eV, is highest (0.95) at +1.40 eV. Within 1.5 eV of the Fermi level it is lowest (0.36) at +0.45 eV.", "The remaining notes are on the crystal's structure and ground state.", "The crystal lies 33 meV per atom above another structure of this formula, one from our own calculations in space group I4/mmm."]}, "run_times": {"this_property": ["Our DFT code, r²SCAN single point with density of states (8 atoms, 416 k-points, 2,880-point k-mesh for the density of states, spin-polarised): 45 s on 16 vCPUs (Intel Xeon)."]}}